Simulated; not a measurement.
{"formula": "C6H3CsN2O6", "space_group": "P-1", "property": "Seebeck coefficient against doping and temperature", "of": {"carriers": "holes"}, "method": {"name": "Boltzmann equation at a constant relaxation time, on r²SCAN's bands with spin–orbit coupling and without rVV10", "program": "The DFT code and BoltzTraP2 26.3.1", "known_error": "In our only tests with gaps over 1 eV in r²SCAN, on three oxides and TiCoSb, whose gaps reach 2.2 eV, it fell short of all 14 measured coefficients, typically by a third. Our checks add no k-points between the lines that a note describes, so a value can occasionally be off by several times what they show, above all where many bands cross near an edge, as in a supercell."}, "notes": ["Each mass is that of one parabolic band with as many holes and the same conductivity or Seebeck coefficient.", "The values without an axis are for grains of all orientations side by side. In so low a symmetry the axes are the conductivity's principal ones, which are found anew at each doping and temperature.", "While one sign of carrier conducts, the coefficient depends on how the relaxation time changes with energy, and not on its length. The second set of values has scattering in proportion to the density of states, which in doped crystals missed measurements by more, nearly always falling short, and sometimes had the wrong sign.", "The highest power factor is sought among the dopings of 10¹⁷ to 10²¹ per cm³ that give the coefficient the carriers' own sign, and leave the Fermi level within 0.5 eV of the gap.", "Doping only moves the Fermi level in the static crystal's bands, which is crude at 10²¹ per cm³. Phonon drag and polarons are left out, and whether the crystal can be so doped or so heated isn't calculated.", "The remaining notes are on the crystal's structure and ground state.", "The gap in r²SCAN+rVV10 is typically 20 to 30% too narrow, by our tests."], "caution": "Some of these results are doubtful; see the notes after them.", "structure": {"cell": {"a": 6.763, "b": 7.523, "c": 9.287, "alpha": 92, "beta": 112.87, "gamma": 106.3}, "sites": [["Cs", "2i", 0.2164, 0.1225, 0.4013], ["C", "2i", 0.2116, 0.3797, 0.7914], ["C", "2i", 0.2149, 0.3481, 0.9434], ["C", "2i", 0.2427, 0.5756, 0.7654], ["C", "2i", 0.2527, 0.4861, 0.0599], ["C", "2i", 0.2708, 0.7133, 0.88], ["C", "2i", 0.2783, 0.6741, 0.0265], ["O", "2i", 0.1864, 0.2478, 0.6937], ["O", "2i", 0.2623, 0.4429, 0.2003], ["O", "2i", 0.2646, 0.8011, 0.6063], ["O", "2i", 0.2621, 0.5274, 0.525], ["O", "2i", 0.3039, 0.9762, 0.1009], ["O", "2i", 0.3341, 0.7899, 0.2756], ["N", "2i", 0.2554, 0.6367, 0.6243], ["N", "2i", 0.308, 0.8206, 0.1378], ["H", "2i", 0.1955, 0.2062, 0.9685], ["H", "2i", 0.2925, 0.5614, 0.2674], ["H", "2i", 0.2961, 0.8563, 0.8583]], "relaxed_in": "r²SCAN+rVV10", "starting_structure": "a measured one from the Crystallography Open Database"}, "values": {"net_doping_per_cm3": [1e+18, 1e+19, 1e+20, 1e+21], "seebeck_coefficient_microvolt_per_K": {"300 K": [680, 482, 285, 95], "600 K": [728, 530, 331, 128], "900 K": [744, 551, 352, 148]}, "seebeck_coefficient_with_scattering_by_density_of_states_microvolt_per_K": {"300 K": [640, 442, 248, 79], "600 K": [711, 513, 315, 120], "900 K": [734, 541, 343, 141]}, "seebeck_coefficient_by_axis_microvolt_per_K": {"best conducting": {"300 K": [697, 499, 302, 114], "600 K": [743, 545, 346, 141], "900 K": [759, 561, 362, 157]}, "second": {"300 K": [666, 467, 269, 62], "600 K": [701, 503, 303, 94], "900 K": [717, 526, 327, 121]}, "third": {"300 K": [623, 425, 227, 36], "600 K": [684, 485, 287, 89], "900 K": [672, 528, 330, 137]}}, "conductivity_over_relaxation_time_1e18_per_ohm_m_s": {"300 K": [0.0045, 0.045, 0.44, 3.5], "600 K": [0.0031, 0.031, 0.3, 2.5], "900 K": [0.0022, 0.022, 0.22, 1.8]}, "conductivity_over_relaxation_time_by_axis_1e18_per_ohm_m_s": {"best conducting": {"300 K": [0.0078, 0.077, 0.77, 6.9], "600 K": [0.0061, 0.061, 0.6, 5.4], "900 K": [0.0047, 0.047, 0.46, 4.1]}, "second": {"300 K": [0.0044, 0.044, 0.43, 3.0], "600 K": [0.0025, 0.025, 0.25, 1.8], "900 K": [0.0016, 0.016, 0.16, 1.2]}, "third": {"300 K": [0.0012, 0.012, 0.11, 0.53], "600 K": [0.00055, 0.0055, 0.052, 0.34], "900 K": [0.00035, 0.0033, 0.032, 0.24]}}, "undoped_seebeck_coefficient_microvolt_per_K": {"900 K": -257}, "undoped_seebeck_coefficient_with_scattering_by_density_of_states_microvolt_per_K": {"900 K": -266}, "undoped_seebeck_coefficient_by_axis_microvolt_per_K": {"best conducting": {"900 K": -762}, "second": {"900 K": 732}, "third": {"900 K": -144}}, "undoped_conductivity_over_relaxation_time_1e18_per_ohm_m_s": {"900 K": 0.00023}, "undoped_conductivity_over_relaxation_time_by_axis_1e18_per_ohm_m_s": {"best conducting": {"900 K": 0.0004}, "second": {"900 K": 0.00019}, "third": {"900 K": 9.8e-05}}, "undoped_carriers_of_each_sign_per_cm3": {"900 K": 3.9e+16}, "fermi_level_below_the_valence_band_top_eV": {"300 K": [-0.15, -0.09, -0.03, 0.06], "600 K": [-0.35, -0.23, -0.11, 0.03], "900 K": [-0.57, -0.39, -0.21, -0.01]}, "conductivity_mass_in_electron_masses": {"300 K": [6.3, 6.3, 6.5, 8.1], "600 K": [9.2, 9.2, 9.4, 11], "900 K": [13, 13, 13, 15]}, "seebeck_mass_in_electron_masses": {"300 K": [4.2, 4.2, 4.2, 3.4], "600 K": [3.1, 3.1, 3.0, 2.4], "900 K": [2.4, 2.4, 2.4, 2.0]}, "highest_power_factor_over_relaxation_time_1e10_W_per_m_K2_s": {"300 K": 4.6, "600 K": 5.0, "900 K": 4.5}, "doping_at_that_power_factor_per_cm3": {"300 K": 4e+20, "600 K": 5e+20, "900 K": 6e+20}, "seebeck_coefficient_at_that_power_factor_microvolt_per_K": {"300 K": 179, "600 K": 197, "900 K": 200}, "gap_of_these_bands_eV": 1.63}, "ground_state": {"method": "r²SCAN+rVV10", "program": "dft", "energy_above_hull_meV_per_atom": 514, "magnetic_order": "none"}, "notes_on_the_results": {"notes": ["The holes are so heavy that they may hop rather than move in bands, which the calculation assumes.", "The bands have a gap of 1.63 eV, against a gap of 1.63 eV without spin–orbit coupling.", "Within 0.3 eV of their top, the valence bands have maxima at the zone-boundary point k = (−0.5, 0.5, 0.5) (one valley) and at a point near k = (0.05, 0.28, 0.15) (2 valleys, 0.24 eV lower). Here k is in the reciprocal axes of the conventional cell. Valleys with a barrier of under 15 meV between them count as one. Where two bands cross, the interpolation can make the crossing look like a valley.", "The sums count the calculated bands' states within 1.2 eV of the band edges, with BoltzTraP2's limit on the Fermi function's argument (fd._FD_XMAX) set to 60. For the second set, our script finds the mean squared velocity at each energy in bins of 0.005 meV, on up to eight randomly shifted k-meshes.", "BoltzTraP2 interpolated the bands from 1,090 k-points that symmetry leaves distinct, and misses further points near the edges by about 1 meV. The crystal's lattice planes lie up to 8.4 Å apart, so each k-point near a band edge was put on a line of 16 across the zone, at right angles to those planes. As a check, the sums were repeated with lines of half as many, and with a Fourier series that is smoother from one line to the next, each time with other random shifts. That changes the given tables of Seebeck coefficients and conductivities by 1% or less, with a coefficient's size taken as at least 86 μV/K and at most 500.", "The undoped values hang on the gap, and the coefficient above all on the assumption that electrons and holes have the same relaxation time. At 900 K they hold only for a perfect crystal, since a real one's defects can outnumber so few carriers. At 300 and 600 K so few carriers cross the gap that they aren't given.", "The remaining notes are on the crystal's structure and ground state.", "Its volume ends 6% smaller than in the measured structure from which it began."]}, "run_times": {"this_property": ["r²SCAN single point, 2 runs (36 atoms): 8 s (24 k-points) and 17 s (100 k-points) on 16 vCPUs (AMD EPYC).", "r²SCAN single point with band energies, 2 runs (36 atoms, 24 k-points): 15 s (bands at 44 k-points) and 18 s (bands at 94 k-points) on 16 vCPUs (AMD EPYC).", "r²SCAN+SOC single point with band energies, 2 runs (36 atoms, 24 k-points): 28 s (bands at 51 k-points) and 96 s (bands at 121 k-points) on 16 vCPUs.", "r²SCAN+SOC single point with band energies, 5 runs (36 atoms, 24 k-points): from 3.3 min to 5.7 min (both of those: bands at 193 k-points) on 16 vCPUs (Intel Xeon), summing to 23 min.", "BoltzTraP2, band interpolation and Boltzmann transport, 3 runs (36 atoms, 10 bands): from 11 s (546 irreducible k-points) to 15 s (1,090 irreducible k-points) on 4 vCPUs (AMD EPYC), summing to 40 s.", "BoltzTraP2, band interpolation and search for valleys (36 atoms, 10 bands, 132 irreducible k-points): 2 s on 4 vCPUs (Intel Xeon).", "Together these used 7.1 vCPU-hours."]}}